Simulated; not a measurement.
{"formula": "LaZnFe2O6", "space_group": "Pm", "property": "magnetic ground state among collinear orders", "method": {"name": "r²SCAN+U (U = 2.5 eV on Fe)", "program": "dft", "known_error": "On oxides and halides with a U in our tests, it told rightly whether a magnet has a net moment or is an antiferromagnet in 158 of 184, missed measured ordered moments by 0.3 μB on average, and gave an order to 10 of 11 that really have none. Its competing phases and elements may have used any of our builds. Put on one zero, their energies agreed within 0.13 meV per atom in nine of ten, but about one magnetic run in fifty ended in another state."}, "notes": ["The moments are spins alone, and a site's is that within a sphere whose radius is about 0.4 of its atom's shortest bond.", "A label such as Fe1 counts that element's sites, in the structure's order.", "In our tests on oxides, the gap in r²SCAN with a U missed measured ones by 0.5 eV on average, and was about as often too wide as too narrow."], "caution": "Some of these results are doubtful; see the notes after them.", "structure": {"cell": {"a": 5.275, "b": 7.667, "c": 5.566, "beta": 93.4}, "sites": [["La", "1a", 0, 0, 0], ["La", "1b", 0.4925, 0.5, 0.4787], ["Zn", "1a", 0.4994, 0, 0.406], ["Zn", "1b", 0.9833, 0.5, 0.9103], ["Fe", "2c", 0.4912, 0.2558, 0.9989], ["Fe", "2c", 0.9888, 0.2455, 0.5013], ["O", "1a", 0.561, 0, 0.03], ["O", "1a", 0.8569, 0, 0.518], ["O", "1b", 0.0531, 0.5, 0.5311], ["O", "1b", 0.3457, 0.5, 0.0271], ["O", "2c", 0.24, 0.207, 0.7706], ["O", "2c", 0.2679, 0.1949, 0.2913], ["O", "2c", 0.7433, 0.3077, 0.7717], ["O", "2c", 0.7512, 0.2998, 0.2339]], "relaxed_in": "r²SCAN+U (U = 2.5 eV on Fe)", "starting_structure": "a calculated one from the Alexandria database"}, "values": {"magnetic_order": "antiferromagnetic", "kind_of_order_is_decided_in_this_method": true, "net_moment_μB_per_formula_unit": 0.0, "site_moments_μB": {"Fe1": [3.39, -3.39], "Fe2": [3.79, -3.79], "O5": [0.09, -0.09], "O8": [0.06, -0.06], "O6": [0.07, -0.07]}, "list_of_orders": [{"order": "the ground state's order (spins opposed in none of the Fe1–Fe2 pairs at 3.72 Å, all of the Fe1–Fe1 pairs at 3.74 Å, all of the Fe2–Fe2 pairs at 3.76 Å, all at 3.90 Å and all of the Fe1–Fe2 pairs at 3.93 Å)", "energy_meV_per_magnetic_atom": -69}, {"order": "spins opposed in none of the Fe1–Fe2 pairs at 3.72 Å, all of the Fe1–Fe1 pairs at 3.74 Å, none of the Fe2–Fe2 pairs at 3.76 Å, all at 3.90 Å and all of the Fe1–Fe2 pairs at 3.93 Å", "energy_meV_per_magnetic_atom": -53}, {"order": "spins opposed in none of the Fe1–Fe2 pairs at 3.72 Å, none of the Fe1–Fe1 pairs at 3.74 Å, all of the Fe2–Fe2 pairs at 3.76 Å, none at 3.90 Å and all of the Fe1–Fe2 pairs at 3.93 Å", "energy_meV_per_magnetic_atom": -50}, {"order": "parallel spins", "energy_meV_per_magnetic_atom": 0}, {"order": "spins opposed in all of the Fe1–Fe2 pairs at 3.72 Å, all of the Fe1–Fe1 pairs at 3.74 Å, all of the Fe2–Fe2 pairs at 3.76 Å, all at 3.90 Å and all of the Fe1–Fe2 pairs at 3.93 Å", "energy_meV_per_magnetic_atom": 32}]}, "ground_state": {"method": "r²SCAN+U", "program": "dft", "energy_above_hull_meV_per_atom": 122}, "notes_on_the_results": {"notes": ["By their coarse meshes of k-points, the list's energies can be several meV off.", "The crystal's relaxation began in space group Pmn2_1 with 20 atoms in the primitive cell, and didn't keep that symmetry.", "Spins are parallel out to 3.72 Å, and opposed in all of the Fe1–Fe1 pairs at 3.74 Å and in all of the Fe2–Fe2 pairs at 3.76 Å. The pairs that O bridges at over 140° are Fe–O–Fe at 3.72 Å (156 to 159°), all parallel; and Fe–O–Fe at 3.90 to 3.97 Å (152 to 159°), all opposed.", "This is the lowest state found from 33 collinear starts. The list's distances and energies, per Fe, are from rougher runs with fewer k-points, on one structure close to the final one. With the two compared states relaxed and with the full k-points, this state lies 30 meV per Fe below parallel spins. The list leaves out further states, from −43 up. In the list, the states at −50, 0 and +32 are metals.", "The electrons with a U may settle in several states, and this is the lowest that a search found in this cell."]}}